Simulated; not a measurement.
{"formula": "Pt2GaCrO8", "space_group": "Cmmm", "property": "electric field gradients and quadrupole couplings", "method": {"name": "r²SCAN", "program": "dft", "known_error": "In our tests on 74 crystals, none a known magnet or with a U, 83 quadrupole couplings lay typically 10% from the measured ones, but small ones can be far off, and in four salts with nearly degenerate d orbitals Fe's Mössbauer splittings were mostly 1.6 to 3 times too large."}, "notes": ["The gradients are for atoms at rest. Vzz is the tensor's principal value of largest size. A coupling is the size of eQVzz/h, for the isotope's tabulated quadrupole moment Q (Stone, IAEA, INDC(NDS)-0833, 2021). A site's number counts its element's sites in the structure's order.", "Spin–orbit coupling is left out, which can move the gradients at and beside Pt. In our tests it moved some heavy elements' by next to nothing, and Bi's in Bi₂Se₃ by over half.", "The gradients are those of the magnetic state, whose order, uneven filling of the orbitals or slight distortion can give a site a gradient or an asymmetry that the structure's symmetry forbids. Where it makes a site's atoms differ, the largest is given. An NQR line leaves out the hyperfine field of that order, which would split it.", "The remaining notes are on the crystal's structure and ground state.", "Without a U, r²SCAN can turn an insulating oxide or halide with moments into a metal.", "r²SCAN can give a metal moments that are too large, or that the real one lacks, and can choose the wrong order."], "caution": "Some of these results are doubtful; see the notes after them.", "structure": {"cell": {"a": 6.321, "b": 6.376, "c": 6.112}, "sites": [["Pt", "4k", 0, 0, 0.2512], ["Ga", "2b", 0.5, 0, 0], ["Cr", "2c", 0.5, 0, 0.5], ["O", "4i", 0, 0.1949, 0], ["O", "4j", 0, 0.2005, 0.5], ["O", "8o", 0.311, 0, 0.2567]], "relaxed_in": "r²SCAN", "starting_structure": "a calculated one, made by putting other elements into a structure from the Materials Project or the Crystallography Open Database and relaxing it with the learned potential PET-OMat"}, "values": {"sites": {"Pt": {"Vzz_1e21_V_per_m2": null}, "Ga": {"Vzz_1e21_V_per_m2": 3.22, "asymmetry": 0.61, "Vzz_axis": "along a", "isotope": "69Ga", "quadrupole_coupling_size_MHz": 13.3, "highest_NQR_line_MHz": 7.05}, "Cr": {"Vzz_1e21_V_per_m2": -6.64, "asymmetry": 0.75, "isotope": "53Cr", "quadrupole_coupling_size_MHz": 24.1, "highest_NQR_line_MHz": 13.1}, "O1": {"Vzz_1e21_V_per_m2": -15.0, "asymmetry": 0.27, "isotope": "17O", "quadrupole_coupling_size_MHz": 9.26, "highest_NQR_line_MHz": 2.74}, "O2": {"Vzz_1e21_V_per_m2": -11.9, "asymmetry": 0.14, "isotope": "17O", "quadrupole_coupling_size_MHz": 7.38, "highest_NQR_line_MHz": 2.2}, "O3": {"Vzz_1e21_V_per_m2": 9.01, "asymmetry": 0.77, "isotope": "17O", "quadrupole_coupling_size_MHz": 5.58, "highest_NQR_line_MHz": 1.53}}}, "ground_state": {"method": "r²SCAN", "program": "dft", "energy_above_hull_meV_per_atom": 25, "magnetic_order": "ferromagnetic"}, "notes_on_the_results": {"notes": ["In 10²¹ V/m², Vzz comes out as +12.6 (asymmetry 0.23) at Pt. That isn't given as a value, since it's what is left of large parts that cancel, on which our codes have disagreed.", "By Löwdin's projections, Ga's p orbital along the axis of Vzz holds 0.42 electrons, and the two across it 0.44 each on average. These counts move charge from anions to cations, so they compare only between sites with like neighbours, and to about 0.03 electron. In our tests an imbalance of under 0.2 electron followed the gradient poorly.", "At Cr, O1, O2 and O3, a coarser mesh of k-points may change the gradient by up to a quarter, or by 0.04 × 10²¹ V/m² where it is small."]}, "run_times": {"this_property": ["r²SCAN single point with electric field gradients, 2 runs (12 atoms, spin-polarised): 27 s (720 k-points) and 41 s (1,400 k-points) on 16 vCPUs (AMD EPYC).", "r²SCAN single point (12 atoms, 784 k-points, spin-polarised): 31 s on 16 vCPUs (AMD EPYC).", "Together these used 26 vCPU-minutes."]}}